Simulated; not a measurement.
{"material": "amorphous Si₇₇C₁₅H₈ at 2.190 g/cm³", "family": "covalent amorphous films", "design": {"base": "Si", "second": "C", "second_percent": 15, "third": "H", "third_percent": 8, "fourth": null, "fourth_percent": 0, "packing": 93}, "nominal_atomic_percent": {"C": 15.0, "H": 8.0, "Si": 77.0}, "method": "One cell of this glass, which learned potentials quenched from the melt and DFT then relaxed. One cell's values scatter about the glass's. Springs hindered gas molecules from forming while it was hot, and where there is Si they also hinder any O from bonding to C or H. The density is an input. So fast a quench leaves far more dangling bonds than a real film has, and the composition may really crystallise or unmix. VASP then calculated the cells in r²SCAN+rVV10 at one k-point, without spin. A cell counts as relaxed if no force is over 0.15 eV/Å. A learned potential proposes how the ions follow a strain or a field, and directions in which it slides are pinned. That can leave one cell's modulus a fifth too high. The moduli are Voigt's averages, an upper bound. Neighbours are counted within 0.4 Å of the sum of their covalent radii but not across four-membered rings, and their means are over the atoms other than hydrogen. The mean bond length averages each kind of bond's median, and leaves out bonds to hydrogen. The formation energy is from the elements' crystals and molecules, whose runs had their own cutoff and k-meshes, with no correction. The electrons' responses are plain r²SCAN's. The spectrum is of independent electrons on a finer mesh, with the empty bands raised by HSE06's shift. The index is at 633 nm, from ε∞ in a finite field, with that spectrum's dispersion. A defect's absorption can pull a cell's index below √ε∞.", "check_against_measurements": {"summary": "Against measurements on deposited films, at their measured densities, this method's mean error, and its root-mean-square error in a change, were: Young's modulus 15% high and 31% (9 cases, and 4 with no value); index 31% high and 76% (10 cases, and 7 with no value); dielectric constant κ 4% low and 23% (13 cases, and 1 with no value). Over amorphous materials of all sorts, they were 1% high and 2% for 50 bond lengths, and 1% high and 13% for 53 coordination numbers. The index did no better than predicting no change. No formation energy or thermal conductivity was compared.", "properties": {"Young's modulus": {"bar": "missed, with an error in a change of 31%, against a bar of 22% and 143% for predicting no change", "least_change_taken_as_resolved": "37%"}, "dielectric constant κ": {"bar": "missed, with an error in a change of 23%, against a bar of 15% and 40% for predicting no change", "least_change_taken_as_resolved": "27%"}, "mean bond length": {"bar": "missed, with an error in a change of 2.7% among films, against a bar of 2% and 22% for predicting no change", "least_change_taken_as_resolved": "4%"}, "mean coordination number": {"bar": "missed, with an error in a change of 13% (15% among films), against a bar of 10% and 69% for predicting no change", "least_change_taken_as_resolved": "17%"}}, "failed": {"refractive index": "an error in a change of 76%, against a bar of 3.5% and 18% for predicting no change"}}, "atoms_in_the_cell": {"C": 16, "H": 8, "Si": 82}, "density_g_per_cm3": 2.19, "youngs_modulus_gpa": 111.634, "mean_coordination": 3.857, "mean_bond_length_angstrom": 2.26, "formation_energy_ev_per_atom": 0.295, "pressure_gpa": -3.134, "bulk_modulus_gpa": 67.286, "shear_modulus_gpa": 45.621, "hse06_gap_between_levels_at_gamma_ev": 0.384, "failures": ["It gave no response to a field. Its gap in r²SCAN is under 0.25 eV, which is too narrow for a finite field."], "structure_from_the_learned_potential": {"cubic_cell_side_angstrom": 12.381, "positions_angstrom": {"C": [[9.642, 7.699, 5.652], [12.165, 3.475, 0.449], [8.642, 8.63, 5.555], [10.676, 5.381, 2.564], [11.104, 7.843, 2.904], [8.515, 11.907, 5.501], [9.481, 2.446, 2.477], [8.919, 10.362, 2.758], [10.653, 3.486, 0.138], [11.292, 4.957, 3.889], [9.401, 1.39, 1.606], [10.958, 10.066, 4.553], [10.818, 6.713, 2.103], [11.98, 1.813, 5.391], [9.423, 2.364, 3.975], [11.406, 0.593, 5.241]], "H": [[11.083, 5.729, 4.643], [0.007, 5.014, 3.781], [10.497, 4.134, 11.652], [2.276, 7.331, 3.542], [0.337, 3.022, 12.0], [11.955, 2.548, 3.045], [0.135, 4.512, 0.485], [8.491, 2.809, 4.342]], "Si": [[9.068, 2.233, 7.974], [7.374, 9.464, 12.054], [6.865, 5.961, 6.516], [3.211, 2.239, 5.523], [0.706, 9.161, 8.055], [6.512, 5.248, 8.792], [4.718, 6.886, 11.737], [6.063, 0.734, 11.982], [9.716, 1.887, 12.173], [8.827, 10.71, 10.646], [11.629, 6.099, 10.411], [10.746, 2.143, 9.53], [2.954, 6.617, 2.411], [11.967, 11.216, 5.614], [9.709, 0.588, 4.487], [2.35, 4.301, 2.725], [10.331, 4.081, 6.864], [6.95, 8.342, 6.344], [4.133, 2.002, 12.22], [2.411, 11.487, 2.955], [3.581, 1.098, 3.499], [7.335, 11.135, 8.918], [5.558, 9.992, 5.383], [1.612, 9.037, 11.432], [3.021, 6.724, 8.549], [5.134, 9.11, 11.009], [7.779, 6.963, 9.806], [1.049, 0.259, 1.382], [8.878, 12.142, 7.343], [2.343, 0.531, 11.798], [3.273, 10.868, 10.722], [5.889, 11.825, 1.516], [11.647, 9.251, 11.832], [9.285, 6.211, 6.768], [7.354, 4.08, 1.06], [2.596, 10.643, 8.44], [5.439, 12.091, 9.995], [3.096, 8.16, 0.616], [11.007, 10.886, 7.854], [9.08, 10.265, 4.676], [3.306, 4.54, 4.992], [1.507, 0.611, 8.386], [5.635, 5.041, 4.554], [0.353, 4.258, 7.37], [7.187, 2.999, 9.212], [11.824, 0.096, 9.318], [4.401, 5.402, 9.87], [7.296, 10.035, 1.948], [1.985, 5.966, 6.515], [7.535, 2.528, 11.587], [0.58, 2.643, 1.961], [4.022, 2.898, 1.991], [8.191, 7.289, 12.095], [1.791, 10.488, 5.089], [10.572, 12.224, 11.324], [4.815, 0.885, 6.637], [6.633, 12.143, 5.286], [11.508, 11.268, 0.955], [10.595, 7.153, 0.176], [11.258, 8.197, 4.753], [1.069, 2.122, 6.536], [5.225, 1.716, 8.823], [3.693, 11.101, 6.403], [10.74, 9.637, 2.704], [10.468, 9.314, 9.623], [3.873, 3.13, 10.162], [5.54, 9.072, 3.206], [9.945, 7.041, 8.973], [9.695, 4.119, 1.621], [10.846, 3.29, 4.788], [6.143, 3.246, 2.93], [6.739, 8.829, 8.627], [1.018, 8.183, 5.891], [1.763, 2.188, 10.093], [6.416, 6.214, 0.861], [4.022, 10.178, 1.781], [5.903, 0.89, 3.377], [9.694, 12.078, 2.348], [1.111, 7.515, 9.722], [0.012, 3.849, 9.662], [5.311, 6.739, 2.919], [4.333, 8.751, 8.751]]}}, "structure_relaxed_by_dft": {"cubic_cell_side_angstrom": 12.381, "positions_angstrom": {"C": [[9.681, 7.684, 5.643], [12.179, 3.509, 0.457], [8.658, 8.599, 5.513], [10.654, 5.374, 2.549], [11.151, 7.834, 2.888], [8.545, 11.891, 5.473], [9.465, 2.434, 2.456], [8.94, 10.321, 2.727], [10.677, 3.482, 0.123], [11.295, 4.969, 3.885], [9.369, 1.374, 1.589], [10.986, 10.053, 4.536], [10.794, 6.705, 2.1], [12.008, 1.814, 5.374], [9.42, 2.364, 3.957], [11.422, 0.591, 5.23]], "H": [[11.051, 5.71, 4.665], [0.011, 5.051, 3.786], [10.5, 4.14, 11.641], [2.221, 7.271, 3.648], [0.373, 3.094, 11.998], [11.94, 2.558, 3.057], [0.118, 4.56, 0.529], [8.496, 2.811, 4.357]], "Si": [[9.101, 2.256, 7.944], [7.326, 9.486, 12.033], [6.84, 5.946, 6.505], [3.223, 2.211, 5.523], [0.721, 9.199, 8.002], [6.501, 5.265, 8.795], [4.673, 6.949, 11.775], [6.097, 0.731, 11.997], [9.726, 1.878, 12.164], [8.807, 10.725, 10.638], [11.637, 6.09, 10.403], [10.773, 2.1, 9.524], [2.874, 6.619, 2.462], [11.992, 11.207, 5.578], [9.733, 0.578, 4.446], [2.358, 4.285, 2.729], [10.323, 4.076, 6.843], [6.967, 8.316, 6.299], [4.152, 1.984, 12.211], [2.418, 11.477, 2.955], [3.602, 1.078, 3.495], [7.341, 11.142, 8.883], [5.58, 9.989, 5.363], [1.558, 9.051, 11.455], [3.016, 6.769, 8.587], [5.07, 9.184, 11.049], [7.747, 6.998, 9.799], [1.044, 0.275, 1.413], [8.897, 12.141, 7.321], [2.326, 0.551, 11.825], [3.237, 10.873, 10.785], [5.893, 11.833, 1.53], [11.595, 9.251, 11.865], [9.283, 6.216, 6.786], [7.349, 4.099, 1.038], [2.637, 10.666, 8.439], [5.461, 12.112, 9.99], [3.016, 8.134, 0.679], [11.028, 10.856, 7.881], [9.109, 10.231, 4.652], [3.302, 4.509, 5.001], [1.47, 0.631, 8.434], [5.632, 5.013, 4.537], [0.37, 4.25, 7.381], [7.201, 3.008, 9.21], [11.829, 0.042, 9.377], [4.39, 5.444, 9.912], [7.293, 10.029, 1.942], [2.011, 5.971, 6.537], [7.543, 2.532, 11.576], [0.566, 2.659, 1.975], [4.016, 2.883, 1.974], [8.146, 7.297, 12.095], [1.822, 10.458, 5.096], [10.575, 12.21, 11.351], [4.856, 0.884, 6.618], [6.658, 12.132, 5.271], [11.524, 11.259, 1.014], [10.54, 7.159, 0.193], [11.292, 8.18, 4.734], [1.083, 2.096, 6.538], [5.236, 1.736, 8.808], [3.723, 11.097, 6.404], [10.777, 9.612, 2.677], [10.443, 9.297, 9.654], [3.895, 3.159, 10.166], [5.527, 9.062, 3.196], [9.936, 7.038, 8.983], [9.691, 4.114, 1.601], [10.862, 3.298, 4.766], [6.139, 3.247, 2.914], [6.746, 8.842, 8.539], [1.031, 8.158, 5.852], [1.777, 2.221, 10.12], [6.38, 6.231, 0.865], [4.019, 10.163, 1.767], [5.931, 0.901, 3.382], [9.682, 12.057, 2.313], [1.072, 7.562, 9.706], [0.021, 3.824, 9.664], [5.262, 6.722, 2.92], [4.37, 8.777, 8.789]]}}, "run_times": ["melt and quenches on learned NEPs in LAMMPS, and an anneal on PET-MAD-S 1.6, 6 runs (105 to 110 atoms): 3,379 to 4,289 s each on 4 vCPUs (AMD EPYC).", "r²SCAN+rVV10 relaxation in VASP, 6 runs (105 to 110 atoms): 366 to 1,423 s each on 16 vCPUs (AMD EPYC, Intel Xeon).", "r²SCAN response to a field in VASP, with no result, 2 runs: 57 to 76 s each on 16 vCPUs (Intel Xeon).", "r²SCAN+rVV10 elastic constants in VASP, 6 runs (105 to 110 atoms): 937 to 2,187 s each on 16 vCPUs (AMD EPYC, Intel Xeon).", "HSE06 levels in VASP, 4 runs (105 to 110 atoms): 118 to 738 s each on 16 vCPUs (AMD EPYC, Intel Xeon).", "r²SCAN optical spectrum in VASP, 4 runs (105 to 110 atoms): 410 to 1,276 s each on 16 vCPUs (AMD EPYC, Intel Xeon).", "r²SCAN response to a field in VASP, 2 runs (105 to 110 atoms): 998 to 2,718 s each on 16 vCPUs (AMD EPYC, Intel Xeon).", "r²SCAN+rVV10 force constants in VASP (105 atoms): 934 s on 16 vCPUs (AMD EPYC).", "r²SCAN+rVV10 force constants in VASP, with no result: 544 s on 16 vCPUs (AMD EPYC)."]}